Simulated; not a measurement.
{"formula": "Na3Co(CO3)2Cl", "space_group": "Fd-3", "property": "lattice thermal conductivity", "of": {"temperature_K": 600}, "method": {"name": "the phonons' Boltzmann equation with three-phonon, four-phonon and isotope scattering but none by spins, and wave-like tunnelling between branches, on forces from r²SCAN+U", "program": "The DFT code, phono3py 4.13 and FourPhonon 1.3, with our own scripts for the force constants", "known_error": "In our tests near 300 K, some in PBEsol, crystals that were too anharmonic for this method or had imaginary modes came out at 0.3 to 4 times the measured value."}, "notes": ["The forces are those of the ferromagnetic state that was calculated, at 0 K. Heat that the spins carry is left out, and so is their scattering of phonons. That scattering would lower the lattice's part, above all where the spins are disordered. In our test at 300 K, MnF₂, MnO and MnTe, and NiO and Fe₂O₃ with a U, came out at 0.7 to 1.4 times their measured conductivities, but Cr₂O₃ at 3.4 times.", "Wavevectors q are in the reciprocal axes of the conventional cell.", "The remaining notes are on the crystal's structure and ground state.", "In our tests on oxides, the gap in r²SCAN with a U missed measured ones by 0.5 eV on average, and was about as often too wide as too narrow.", "r²SCAN+U can choose the wrong magnetic order, or give one to a crystal that really has none."], "caution": "Some of these results are doubtful; see the notes after them.", "values": {"conductivity_W_per_m_K": null}, "structure": {"origin_choice": 2, "cell": {"a": 13.982}, "sites": [["Na", "48f", 0.4011, 0.125, 0.125], ["Co", "16c", 0, 0, 0], ["C", "32e", 0.2177, 0.2177, 0.2177], ["O", "96g", 0.0172, 0.1025, 0.2753], ["Cl", "16d", 0.5, 0.5, 0.5]], "relaxed_in": "r²SCAN+U (U = 2.3 eV on Co)", "starting_structure": "a measured one from the Crystallography Open Database"}, "ground_state": {"method": "r²SCAN+U", "program": "dft", "energy_above_hull_meV_per_atom": 0, "magnetic_order": "ferromagnetic", "kind_of_order_is_decided_in_this_method": false}, "notes_on_the_results": {"notes": ["Those differ slightly, which adds to the error of any difference between the runs, and can by itself fail a check.", "The conductivity isn't settled, since at 600 K the calculated widths of its phonons are on average 8.7% of their frequencies, and we trust this perturbation theory only up to 8%. Without four-phonon scattering, whose calculated rates are unsure once they are so high, the mean width would be 4.4%. The fitted force constants give no imaginary phonon.", "The solution itself came to 0.96 W/(m K), as a mean over directions. That and the figures below may be far off, and count as no values. In our tests, crystals that were too anharmonic mostly came out at 0.4 to 0.9 times their measured conductivities, but CuI at 4 times. The force constants were fitted to the forces in 28 randomly displaced supercells, with Born charges found by perturbation theory with PBEsol+U, on the crystal as relaxed in that, with a U of 3.32 eV on Co.", "The heat capacity is 2.73 MJ/(m³ K). In displacements as large as classical thermal motion's, the cubic forces are 20% of the harmonic ones. The strongest bonds set that figure, which says little of a loosely held atom. Over all the modes, most of which carry little heat, the phonons' widths are on average 8.7% of their frequencies, and would be 4.4% without four-phonon scattering. Four-phonon collisions make 20% of the scattering of those that carry the heat.", "Half of the heat is carried by phonons below 48 cm⁻¹, and nine tenths below 143, in a spectrum that reaches 1543 and whose widest gap runs from 348 to 693. Half is carried by free paths of over 9.7 nm, in modes that hold 0.28% of the heat capacity. Half is carried by phonons that are faster than 2.9 km/s, and half by those that live longer than 2.1 ps. These medians follow whichever modes still carry the heat, so more scattering can raise them.", "By frequency, 56% of the heat is carried below 50 cm⁻¹, and from there, in steps of 25 cm⁻¹, the shares are 23, 6, 3, 2, 2, 1, 1 and 1%, with 4% above 250. By branch, counted from the lowest at each wavevector, the first 6 carry 28, 25, 21, 3, 2 and 2%, and the other 150 together 20%.", "These are the 8 modes with the largest shares of the heat on this mesh of 125 wavevectors, each with its number of equivalent wavevectors, its frequency, speed and lifetime, and their joint share: branch 3 at q = (1/5, 1/5, 1/5), ×8, 49 cm⁻¹, 5.3 km/s, 2.1 ps, 11.4%; branch 1 at q = (1/5, 1/5, 1/5), ×8, 26 cm⁻¹, 3.0 km/s, 6.1 ps, 10.6%; branch 2 at q = (1/5, 1/5, 1/5), ×8, 26 cm⁻¹, 3.0 km/s, 6.1 ps, 10.6%; branch 3 at q = (2/5, 0, 0), ×6, 52 cm⁻¹, 4.9 km/s, 2.5 ps, 8.3%; branch 1 at q = (2/5, 2/5, 0), ×12, 40 cm⁻¹, 2.7 km/s, 3.9 ps, 6.6%; branch 2 at q = (3/5, 1/5, 1/5), ×24, 50 cm⁻¹, 2.7 km/s, 1.5 ps, 4.7%; branch 2 at q = (2/5, 0, 0), ×6, 34 cm⁻¹, 3.2 km/s, 3.1 ps, 4.5%; branch 1 at q = (2/5, 0, 0), ×6, 34 cm⁻¹, 3.2 km/s, 3.0 ps, 4.2%. The modes nearest Γ also stand for the longer waves that the mesh misses, so their shares, and those of the lowest frequencies, depend on the mesh. The four-phonon rates are sampled at random, so the lifetime and share of a mode that is scattered mostly that way can be far off.", "It would be 13% higher without four-phonon scattering, the same with one isotope of each element, and the same by relaxation times, which treat every collision as resisting the flow. Tunnelling between modes gives 63% of it, or 0.60 W/(m K), which is left out of the shares of the heat above. Our own correction for the longest sound waves, which phono3py's mesh samples poorly, gives 8% of the conductivity. In grains of 100 nm, whose walls scatter every phonon, it is 0.92 W/(m K), or 96% as much. That includes 0.60 W/(m K) of tunnelling, which was calculated again with the walls' scattering added to the modes' widths. Of the heat in those grains, tunnelling aside, half is carried below 49 cm⁻¹ and nine tenths below 152, and the lowest three branches carry 72%. Tunnelling isn't calculated again for the mean values without four-phonon scattering and with one isotope of each element, but is held at 0.60 W/(m K).", "By the fitted force constants, the lowest optical mode at Γ is 61 cm⁻¹, with 65% of its kinetic energy on Cl, 12% on Na and 12% on O; and the lowest mode of the waves that double the cell, at L, is 53 cm⁻¹, moving the atoms mostly across the wavevector, with 37% of its kinetic energy on O, 26% on Co and 22% on Na. A mode can be low because its atoms are heavy, so these shares needn't show which atom is held most loosely.", "At 600 K its phonons are strongly damped. Heat then also shifts their frequencies, which is left out, and can change the value by a third or more.", "A separate calculation of its harmonic spectrum, by frozen waves, found no imaginary mode at its own wavevectors.", "The remaining notes are on the crystal's structure and ground state.", "The magnetic order is undecided, since the lowest states are too close to rank with confidence."]}, "run_times": {"this_property": ["Drawing of randomly displaced supercells: 5 s on 4 vCPUs (AMD EPYC).", "r²SCAN+U single point, 20 runs (spin-polarised): from 4.0 min to 12 min (both of those: 260 atoms, 2 k-points) on 16 vCPUs (AMD EPYC), summing to 2.6 h.", "r²SCAN+U single point, with its SCF unconverged, 12 runs (spin-polarised): from 17 min (260 atoms, 1 k-point) to 55 min (260 atoms, 2 k-points) on 16 vCPUs (AMD EPYC), summing to 7.3 h.", "r²SCAN+U single point, 12 runs (spin-polarised): from 36 min (260 atoms, 1 k-point) to 2.5 h (260 atoms, 2 k-points) on 32 vCPUs (Intel Xeon), summing to 19 h.", "PBEsol+U single point, 2 runs (52 atoms, 16 k-points, spin-polarised): 27 to 49 s each on 4 vCPUs (AMD EPYC).", "PBEsol+U single point, 2 runs (52 atoms, 16 k-points, spin-polarised): 26 to 28 s each on 16 vCPUs (AMD EPYC).", "PBEsol+U search for the lowest filling of the orbitals, 2 runs (52 atoms, spin-polarised, light settings): 5.5 min (2×2×2 k-mesh) and 5.5 min (6 k-points) on 16 vCPUs (AMD EPYC).", "PBEsol+U relaxation, 4 runs (52 atoms, spin-polarised): from 24 s (16 k-points, 6 steps) to 66 s (4×4×4 k-mesh, 2 steps) on 16 vCPUs (AMD EPYC), summing to 2.9 min.", "PBEsol+U single point with band energies, 2 runs (52 atoms, 4×4×4 k-mesh, spin-polarised): 76 s (bands at 30 k-points) and 87 s (bands at 60 k-points) on 16 vCPUs (AMD EPYC).", "PBEsol+U DFPT permittivity and Born charges with their ground state (52 atoms, 3×3×3 k-mesh, further k-points of its own for the field's response, spin-polarised): 10 min on 16 vCPUs (AMD EPYC).", "phono3py and FourPhonon, phonon Boltzmann transport with three-phonon scattering and randomly sampled four-phonon processes, after a fit of force constants to given forces (52 atoms, 125 three-phonon q-points): 5.3 min on 16 vCPUs (AMD EPYC).", "Together these used 772 vCPU-hours."]}}